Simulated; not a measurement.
{"formula": "NbTeO5", "space_group": "P1", "property": "spin–orbit splittings at the band edges", "method": {"name": "r²SCAN with spin–orbit coupling", "program": "dft", "known_error": "In our tests on 11 semiconductors with no atom heavier than tellurium, r²SCAN's split-off energies were typically 5% under the measured ones (in Carrier and Wei, arXiv:cond-mat/0403409), while its gaps are usually too narrow, and its spin splittings have had only one test against measurement (Sakano et al., arXiv:1205.3005)."}, "notes": ["The bands, and so the gap, were made self-consistent with spin–orbit coupling, with no atom moved.", "Coordinates of k are in the reciprocal axes of the conventional cell.", "The remaining notes are on the crystal's structure and ground state.", "The gap in r²SCAN is typically 20 to 30% too narrow, by our tests."], "structure": {"cell": {"a": 4.837, "b": 5.537, "c": 7.331, "alpha": 69.87, "beta": 73.61, "gamma": 76.8}, "sites": [["Nb", "1a", 0, 0, 0], ["Nb", "1a", 0.0194, 0.0075, 0.5024], ["Te", "1a", 0.5005, 0.5027, 0.2805], ["Te", "1a", 0.5428, 0.4805, 0.784], ["O", "1a", 0.0648, 0.9125, 0.2602], ["O", "1a", 0.2626, 0.2513, 0.8922], ["O", "1a", 0.2608, 0.7382, 0.8943], ["O", "1a", 0.3641, 0.0966, 0.4778], ["O", "1a", 0.408, 0.6025, 0.5414], ["O", "1a", 0.6756, 0.3312, 0.0331], ["O", "1a", 0.6836, 0.7993, 0.1109], ["O", "1a", 0.8244, 0.7069, 0.6806], ["O", "1a", 0.8278, 0.1801, 0.7341], ["O", "1a", 0.8626, 0.3413, 0.3475]], "relaxed_in": "r²SCAN", "starting_structure": "a calculated one from the Alexandria database"}, "values": {"r²SCAN_gap_without_the_coupling_eV": 2.53, "r²SCAN_gap_with_the_coupling_eV": 2.48, "valence_top_at": "near k = (0.4, 0.38, 0.58)", "conduction_bottom_at": "near k = (0.43, 0.36, 0.64)", "valence_spin_splitting_meV": 8, "conduction_spin_splitting_meV": 76}, "ground_state": {"method": "r²SCAN", "program": "dft", "energy_above_hull_meV_per_atom": 51, "magnetic_order": "none"}, "notes_on_the_results": {"notes": ["Without the coupling, neither edge is a threefold level that lies clear of the other bands, so no split-off energy is given.", "Spins at the valence edge: the band's two branches lie 8.2 meV apart. The edge is a valley away from the k-points at which time reversal makes them meet, so it has no linear coefficient. Of such points the band comes nearest to the edge at the zone-boundary point k = (0.5, 0.5, 0.5), 48 meV lower, near which its branches part by 2αk, with α of 0.13 eV Å roughly along [3 −3 −2] and next to nothing across it.", "Spins at the conduction edge: the band's two branches lie 76 meV apart, with their spins roughly along [1 0 0]. The edge is a valley away from the k-points at which time reversal makes them meet, so it has no linear coefficient. Of such points the band comes nearest to the edge at the zone-boundary point k = (0.5, 0, 0.5), 104 meV higher, near which its branches part by 2αk, with α of 0.14 eV Å roughly along [1 3 −3], 0.06 along [1 2 1], and next to nothing at right angles to both."]}, "run_times": {"this_property": ["r²SCAN+SOC single point with band energies (14 atoms, 60 k-points, with a search for the band edges over many further k-points): 29 s on 16 vCPUs (AMD EPYC)."]}}